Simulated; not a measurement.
{"formula": "Tl2O", "space_group": "R-3m", "property": "one free layer's structure and bands, and the energy to peel it off the crystal", "method": {"name": "r²SCAN+rVV10, with HSE06 for the gap that is marked so", "program": "dft", "known_error": "In our tests its exfoliation energies lay within the wide scatter of measurements for three crystals and 35% under the one measurement for a fourth, the gaps of 11 monolayers were on average a fifth narrower than tunnelling spectra give on a substrate (which itself narrows them), and the ionisation energies of three dichalcogenides were within 0.15 eV of the usual values on a substrate, so that with the narrow gaps their affinities came out 0.4 to 0.6 eV too large, while wide-gap BN's ionisation energy was 1.5 eV too small. Those tests were all without HSE06."}, "notes": ["Here k is in the reciprocal vectors of the layer's cell.", "The layer's other figures leave out spin–orbit coupling.", "The layer was relaxed with about 14 Å of vacuum between its images, keeping its symmetry, and wasn't tested for distortions or unstable vibrations. Its cell is converged to about 0.3% by its stress, with any steps made between relaxations in fixed cells.", "The space group and the ground state are the bulk crystal's, as are the sizes of the errors in the later notes, though their warnings about the method hold for the layer too.", "The remaining notes are on the crystal's structure and ground state.", "With spin–orbit coupling a gap in r²SCAN+rVV10 is usually too narrow, so it needn't be nearer the real one than the gap without."], "caution": "Some of these results are doubtful; see the notes after them.", "values": {"exfoliation_energy_meV_per_Å2": 23.1, "exfoliation_energy_meV_per_atom": 82, "exfoliation_energy_from_a_better_stacking_meV_per_Å2": 23.2, "layer_band_gap_eV": 1.17, "layer_gap_is_direct": null, "layer_least_direct_gap_eV": 1.17, "layer_least_direct_gap_at": "M", "layer_band_gap_hse06_eV": 1.37, "layer_band_gap_with_spin_orbit_eV": 1.03, "layer_ionisation_energy_eV": 5.07, "layer_electron_affinity_eV": 3.9, "layer_magnetic_order": "none", "layer_thickness_between_outermost_nuclei_Å": 3.05, "layer_strain_when_freed_percent": -0.6, "layer_spacing_in_the_crystal_Å": 6.39, "shortest_contact_between_layers_Å": 3.91}, "structure": {"free_layer": {"layer_group_in_its_standard_setting": "p-3m1", "cell": {"a": 3.482, "b": 3.482, "gamma": 120.0}, "columns": ["element", "x", "y", "height_Å"], "atoms": [["Tl", 0.3333, 0.6667, -1.524], ["Tl", 0.6667, 0.3333, 1.524], ["O", 0.0, 0.0, 0.0]], "relaxed_in": "r²SCAN+rVV10"}, "bulk_crystal": {"cell": {"a": 3.502, "c": 38.315}, "sites": [["Tl", "6c", 0, 0, 0.1225], ["Tl", "6c", 0, 0, 0.2897], ["O", "6c", 0, 0, 0.4165]], "relaxed_in": "r²SCAN+rVV10", "starting_structure": "a measured one from the Crystallography Open Database"}}, "ground_state": {"method": "r²SCAN+rVV10", "program": "dft", "energy_above_hull_meV_per_atom": 0, "magnetic_order": "none"}, "notes_on_the_results": {"notes": ["By an estimate from runs of rigid layers, the crystal would gain 0.1 meV/Å² by sliding its layers to another stacking.", "The layer's gap comes out indirect, with its valence top at a point near k = (0.43, 0.14) and its conduction bottom at M, but by under 0.1 eV, too little for the method to settle.", "In HSE06, by the DFT code, at the same positions and without spin–orbit coupling, the layer's gap is 1.37 eV, direct or nearly so. The crystal's gap in HSE06 is 1.00 eV.", "In the DFT code's r²SCAN+rVV10, the layer's gap is 1.03 eV with spin–orbit coupling and 1.17 eV without.", "The shortest contact between the crystal's layers is Tl–Tl, which may be partly a chemical bond, unlike those in the van der Waals crystals of our tests.", "The remaining notes are on the crystal's structure and ground state.", "At its size, the gap in r²SCAN+rVV10 is typically 20 to 40% too narrow, by our tests, and can be under half the real one."]}, "run_times": {"this_property": ["r²SCAN+rVV10 single point, 11 runs: from 5 s to 10 s (both of those: 6 atoms, 243 k-points) on 4 vCPUs (AMD EPYC), summing to 89 s.", "r²SCAN+rVV10 relaxation in a fixed cell, 3 runs (3 atoms, 81 k-points, cell with vacuum, 4 steps): 4 to 7 s each on 4 vCPUs (AMD EPYC), summing to 16 s.", "r²SCAN+rVV10 single point with band energies, 4 runs (3 atoms, 49 k-points, cell with vacuum): from 3 s (bands at 10 k-points) to 8 s (bands at 39 k-points) on 4 vCPUs (AMD EPYC), summing to 22 s.", "HSE06 single point with band energies, 2 runs: 14 s (3 atoms, 144 k-points, bands at 3 k-points) and 14 s (6 atoms, 128 k-points, bands at 4 k-points) on 16 vCPUs (AMD EPYC).", "r²SCAN+rVV10+SOC single point with band energies (3 atoms, 36 k-points, bands at 9 k-points, cell with vacuum): 9 s on 4 vCPUs (AMD EPYC).", "r²SCAN+rVV10+SOC single point with band energies (3 atoms, 36 k-points, with a search for the band edges over many further k-points, cell with vacuum): 9 s on 16 vCPUs (AMD EPYC).", "Together these used 19 vCPU-minutes."]}}